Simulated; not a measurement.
{"formula": "FeB4", "space_group": "Pnnm", "property": "electric field gradients and quadrupole couplings", "method": {"name": "r²SCAN", "program": "dft", "known_error": "In our tests on 74 crystals, none a known magnet or with a U, 83 quadrupole couplings lay typically 10% from the measured ones, but small ones can be far off, and in four salts with nearly degenerate d orbitals Fe's Mössbauer splittings were mostly 1.6 to 3 times too large."}, "notes": ["The gradients are for atoms at rest. Vzz is the tensor's principal value of largest size. A coupling is the size of eQVzz/h, for the isotope's tabulated quadrupole moment Q (Stone, IAEA, INDC(NDS)-0833, 2021). A site's number counts its element's sites in the structure's order.", "The gradients are those of the magnetic state, whose order, uneven filling of the orbitals or slight distortion can give a site a gradient or an asymmetry that the structure's symmetry forbids. Where it makes a site's atoms differ, the largest is given. An NQR line leaves out the hyperfine field of that order, which would split it.", "The remaining notes are on the crystal's structure and ground state.", "The measured crystal that matches it was made under high pressure, and may be only metastable at normal pressure.", "r²SCAN puts the magnetic metals Cr, Fe and Co too low in energy beside many of their compounds, so one that has been made can seem unstable, most of all where that element is among its competing phases."], "caution": "Some of these results are doubtful; see the notes after them.", "values": {"sites": {"Fe": {"Vzz_1e21_V_per_m2": -4.04, "asymmetry": 0.35}, "B1": {"Vzz_1e21_V_per_m2": -0.81, "asymmetry": 0.83, "Vzz_axis": "towards a neighbouring B", "isotope": "11B", "quadrupole_coupling_size_MHz": 0.795, "highest_NQR_line_MHz": 0.441}, "B2": {"Vzz_1e21_V_per_m2": 0.99, "asymmetry": 0.79, "Vzz_axis": "towards a neighbouring B", "isotope": "11B", "quadrupole_coupling_size_MHz": 0.969, "highest_NQR_line_MHz": 0.532}}}, "structure": {"cell": {"a": 4.515, "b": 5.251, "c": 2.997}, "sites": [["Fe", "2a", 0, 0, 0], ["B", "4g", 0.1618, 0.3731, 0], ["B", "4g", 0.2478, 0.6874, 0]], "relaxed_in": "r²SCAN", "starting_structure": "a measured one from the Crystallography Open Database"}, "ground_state": {"method": "r²SCAN", "program": "dft", "energy_above_hull_meV_per_atom": 14, "magnetic_order": "ferromagnetic", "kind_of_order_is_decided_in_this_method": false}, "notes_on_the_results": {"notes": ["By Löwdin's projections, B1's p orbital along the axis of Vzz holds 0.91 electrons, and the two across it 0.77 each on average; B2's p orbital along the axis of Vzz holds 0.71 electrons, and the two across it 0.87 each on average. These counts move charge from anions to cations, so they compare only between sites with like neighbours, and to about 0.03 electron. So small an imbalance says little about the gradient.", "At Fe, a coarser mesh of k-points may change the gradient by up to a quarter, or by 0.04 × 10²¹ V/m² where it is small.", "Where the asymmetry is near 1, Vzz's sign and axis say little.", "The remaining notes are on the crystal's structure and ground state.", "The magnetic order is undecided, since the lowest states are too close to rank with confidence. DFT often gives a metal weak moments that the real one lacks, so this one's may not be real."]}, "run_times": {"this_property": ["r²SCAN single point with electric field gradients, 2 runs (10 atoms, spin-polarised): 32 s (2,592 k-points) and 58 s (5,434 k-points) on 16 vCPUs (AMD EPYC).", "r²SCAN single point (10 atoms, 1,232 k-points, spin-polarised): 22 s on 16 vCPUs (AMD EPYC).", "Together these used 30 vCPU-minutes."]}}